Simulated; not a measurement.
{"formula": "Ba2La4Ti5O18", "space_group": "R3m", "property": "refractive index and optical absorption", "method": {"name": "r²SCAN by independent particles, moved to HSE06's gap, without excitons, local fields, phonons or spin–orbit coupling", "program": "dft", "known_error": "In our tests on 54 crystals with direct gaps over 1.2 eV, it missed the refractive index measured below the gap by 3% on average, while Abbe numbers were about a quarter too high, and absorption near the edge was often only half the measured."}, "notes": ["r²SCAN misplaces the f levels of La, so the transitions from or to them are unreliable.", "The onsets share the error of HSE06's gap. In our tests on 25 oxides of early transition metals to which it gave 2 to 4 eV, HSE06 missed the measured gap, mostly an edge of absorption, by 0.4 eV on average, and was usually too wide.", "The remaining notes are on the crystal's structure and ground state.", "The gap in r²SCAN is typically 20 to 30% too narrow, by our tests."], "values": {"refractive_index_at_long_wavelengths": 2.27, "electronic_permittivity": 5.15, "refractive_index_at_589_nm": 2.34, "refractive_index_at_589_nm_by_polarisation": {"across c": 2.36, "along c": 2.31}, "birefringence_at_long_wavelengths": 0.052, "birefringence_at_589_nm": 0.058, "abbe_number": 23, "onset_of_direct_absorption_at_1_per_μm_eV": 4.01, "onset_above_band_gap_eV": 0.09, "onset_of_direct_absorption_at_10_per_μm_eV": 4.48, "direct_absorption_at_589_nm_per_μm": 0, "efficiency_of_an_ideal_solar_cell_0.5_μm_thick_by_direct_absorption_percent": 0.0}, "structure": {"cell": {"a": 5.572, "c": 40.297}, "sites": [["Ba", "3a", 0, 0, 0], ["Ba", "3a", 0, 0, 0.4492], ["La", "3a", 0, 0, 0.1752], ["La", "3a", 0, 0, 0.2725], ["La", "3a", 0, 0, 0.7225], ["La", "3a", 0, 0, 0.8988], ["Ti", "3a", 0, 0, 0.087], ["Ti", "3a", 0, 0, 0.3617], ["Ti", "3a", 0, 0, 0.5371], ["Ti", "3a", 0, 0, 0.6347], ["Ti", "3a", 0, 0, 0.8111], ["O", "9b", 0.1602, 0.8398, 0.2241], ["O", "9b", 0.166, 0.834, 0.0597], ["O", "9b", 0.1664, 0.8336, 0.7821], ["O", "9b", 0.167, 0.833, 0.6134], ["O", "9b", 0.1682, 0.8318, 0.3379], ["O", "9b", 0.1703, 0.8297, 0.5055]], "relaxed_in": "r²SCAN", "starting_structure": "a calculated one from the Materials Project"}, "ground_state": {"method": "r²SCAN", "program": "dft", "energy_above_hull_meV_per_atom": 54, "magnetic_order": "none"}, "notes_on_the_results": {"notes": ["Every transition is moved up by 1.03 eV, which makes the least direct gap 3.92 eV, as in HSE06. That is also its band gap.", "The transition across r²SCAN's least direct gap, at Γ, is forbidden or nearly so: its Kane energy 2|p|²/m is under 0.01 eV. The first transition at that point whose mean Kane energy is 1 eV or more lies 0.10 eV higher.", "The polarisations' onsets lie close together: their spread, from where one reaches 1 per μm to where all do, is 0.02 eV.", "Up to 11 eV, the mean ε₂, smoothed by 0.1 eV, has peaks of 7.9 at 5.9 eV and 6.0 at 8.6 eV."]}, "run_times": {"this_property": ["HSE06 single point with band energies (29 atoms, 32 k-points, bands at 1 k-point): 59 s on 16 vCPUs (AMD EPYC).", "r²SCAN single point with independent-particle optics (29 atoms, 50 k-points, 280 bands, k·p interpolation between the k-points): 2.5 min on 4 vCPUs (AMD EPYC).", "r²SCAN single point with independent-particle optics (29 atoms, 50 k-points, 1 k-point for the optics, 127 empty bands): 51 s on 4 vCPUs (AMD EPYC).", "Together these used 29 vCPU-minutes."]}}